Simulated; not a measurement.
{"formula": "MgTeO3·6H2O", "space_group": "R3", "property": "lattice thermal conductivity", "of": {"temperature_K": 300}, "method": {"name": "the phonons' Boltzmann equation by relaxation times, with three-phonon and isotope scattering, and wave-like tunnelling between branches, on forces from r²SCAN+rVV10", "program": "The DFT code and phono3py 4.13, with our own scripts for the force constants", "known_error": "In our tests near 300 K, some in PBEsol, crystals that were too anharmonic for this method or had imaginary modes came out at 0.3 to 4 times the measured value."}, "notes": ["The crystal is taken as perfectly ordered, and any mixing of its elements on one kind of site, as in a solid solution, would usually lower the conductivity, and greatly if their masses differ widely.", "Hydrogen's zero-point motion is large, and its effect on the force constants is left out. An element's sites are numbered in the order in which the structure lists them.", "Wavevectors q are in the reciprocal axes of the conventional cell.", "The values leave out spin–orbit coupling.", "The remaining notes are on the crystal's structure and ground state.", "In a crystal of molecules, the gap in r²SCAN+rVV10 was typically 35 to 45% narrower than by G₀W₀ in our tests."], "caution": "Some of these results are doubtful; see the notes after them.", "values": {"conductivity_W_per_m_K": null}, "structure": {"cell": {"a": 8.933, "c": 8.767}, "sites": [["Mg", "3a", 0, 0, -0.0015], ["H", "9b", 0.0224, 0.1834, 0.2527], ["H", "9b", 0.0237, 0.4081, 0.7843], ["H", "9b", 0.0307, 0.5541, 0.5062], ["H", "9b", 0.1341, 0.761, 0.4944], ["Te", "3a", 0, 0, 0.5398], ["O", "9b", 0.0078, 0.8131, 0.8669], ["O", "9b", 0.0593, 0.2043, 0.4335], ["O", "9b", 0.1492, 0.476, 0.8088]], "relaxed_in": "r²SCAN+rVV10", "starting_structure": "a calculated one from the Materials Project"}, "ground_state": {"method": "r²SCAN+rVV10", "program": "dft", "energy_above_hull_meV_per_atom": 0, "magnetic_order": "none"}, "notes_on_the_results": {"notes": ["The conductivity isn't settled, since the fitted force constants give imaginary phonons, among them one of 11i cm⁻¹ at q = (0, 0, 1/2) (in the Brillouin zone of R3), moving the atoms mostly perpendicular to c, with 59% of its kinetic energy on Te and 35% on O (14% on O2 and 12% on O1), so the crystal may be unstable at 0 K in this method, though the error from the fit or the k-points can be as large in a soft mode.", "With the imaginary modes simply left out, phono3py gives 1.5 W/(m K) at 300 K, as a mean over directions, with principal values from 1.3 to 1.6. That is by relaxation times and tunnelling, and without four-phonon scattering. It may be far off, and counts as no value. In our test in DFT, five real crystals with modes of up to 110i cm⁻¹ came out at 0.3 to 1.9 times their measured conductivities.", "Its harmonic spectrum, by frozen waves, leaves it unsettled whether any mode is imaginary. The lowest came out at 11i cm⁻¹ at q = (0, 0, 3/5)."]}, "run_times": {"this_property": ["Drawing of randomly displaced supercells: 3 s on 4 vCPUs (AMD EPYC).", "r²SCAN+rVV10 single point, 84 runs: from 5 s (92 atoms, 4 k-points) to 26 s (92 atoms, 2×2×2 k-mesh) on 16 vCPUs, summing to 13 min.", "r²SCAN+rVV10 single point, 12 runs: from 10 s (92 atoms, 2 k-points) to 26 s (69 atoms, 4 k-points) on 4 vCPUs, summing to 3.9 min.", "r²SCAN DFPT permittivity and Born charges with their ground state (23 atoms, 54 k-points, further k-points of its own for the field's response): 10 s on 16 vCPUs (Intel Xeon).", "phono3py, harmonic phonons, after a fit of force constants to given forces (23 atoms, 375 q-points): 4.9 min on 16 vCPUs (Intel Xeon).", "phono3py, phonon Boltzmann transport by relaxation times with three-phonon scattering, after a fit of force constants to given forces (23 atoms, 375 q-points): 6.9 min on 16 vCPUs (Intel Xeon).", "Together these used 7.0 vCPU-hours."]}}